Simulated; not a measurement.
{"formula": "K4LiPu3O12", "space_group": "P1", "property": "magnetic ground state among collinear orders", "method": {"name": "r²SCAN+U (U = 1 eV on Pu)", "program": "dft", "known_error": "Our tests don't give its error for the magnetic order of a compound of Np or Pu, and it can choose the wrong order, or give one to a crystal that really has none."}, "notes": ["The moments are spins alone, and a site's is that within a sphere whose radius is about 0.4 of its atom's shortest bond.", "A label such as Pu3 counts that element's sites, in the structure's order.", "The values with spin–orbit coupling rest on a further run, with no atom moved and the spins started along c. All the others leave it out. A small change in an actinide's spin doesn't show that the coupling matters little.", "The moments on plutonium are the spins alone, without the orbital moment, which opposes the spin and is usually as large or larger. The real moments on plutonium, and their order, may be quite different, or they may vanish.", "With a U, an order of the f orbitals can distort a crystal far more than it really does."], "caution": "Some of these results are doubtful; see the notes after them.", "values": {"magnetic_order": "ferromagnetic", "kind_of_order_is_decided_in_this_method": true, "net_moment_μB_per_formula_unit": 5.0, "magnetisation_T": 0.19, "site_moments_μB": {"Pu3": 1.78, "Pu2": 1.17, "Pu1": 1.78, "O10": -0.09, "O3": -0.09, "O11": -0.07, "O2": -0.07, "O6": -0.09, "O7": -0.09, "O8": -0.12, "O5": -0.11, "O9": -0.08, "O4": -0.07, "O1": -0.12, "O12": -0.11}, "with_spin_orbit": {"sizes_of_spin_moments_μB": {"Pu": {"from": 1.09, "to": 1.62}}, "net_spin_moment_μB_per_formula_unit": 4.68}, "without_it_on_the_same_k_points": {"sizes_of_spin_moments_μB": {"Pu": {"from": 1.17, "to": 1.78}}, "net_spin_moment_μB_per_formula_unit": 5.0}, "list_of_orders": [{"order": "parallel spins", "energy_meV_per_magnetic_atom": 0}, {"order": "spins opposed in 1/4 of the Pu–Pu pairs at 4.23 Å, none at 4.25 Å and 1/3 at 5.99 Å", "energy_meV_per_magnetic_atom": 1.3}, {"order": "spins opposed in half of the Pu–Pu pairs at 4.23 Å, none at 4.25 Å and half at 5.99 Å", "energy_meV_per_magnetic_atom": 2.4}, {"order": "spins opposed in half of the Pu–Pu pairs at 4.23 Å, none at 4.25 Å and 2/3 at 5.99 Å", "energy_meV_per_magnetic_atom": 2.5}, {"order": "spins opposed in all of the Pu–Pu pairs at 4.23 Å, all at 4.25 Å and none at 5.99 Å", "energy_meV_per_magnetic_atom": 11.0}]}, "structure": {"cell": {"a": 7.342, "b": 7.348, "c": 7.349, "alpha": 109.52, "beta": 108.98, "gamma": 109.44}, "sites": [["K", "1a", 0, 0, 0], ["K", "1a", 0.0011, 0.509, 0.4902], ["K", "1a", 0.51, 0.9984, 0.4902], ["K", "1a", 0.5318, 0.5301, 0.019], ["Li", "1a", 0.0843, 0.0833, 0.5794], ["Pu", "1a", 0.0059, 0.4979, 0.9898], ["Pu", "1a", 0.4989, 0.0046, 0.9897], ["Pu", "1a", 0.4991, 0.498, 0.4966], ["O", "1a", 0.0208, 0.7316, 0.203], ["O", "1a", 0.252, 0.4997, 0.245], ["O", "1a", 0.2584, 0.7375, 0.9658], ["O", "1a", 0.2798, 0.0088, 0.7692], ["O", "1a", 0.2825, 0.3014, 0.5219], ["O", "1a", 0.4739, 0.2196, 0.233], ["O", "1a", 0.5238, 0.7836, 0.7508], ["O", "1a", 0.7139, 0.6937, 0.4754], ["O", "1a", 0.7153, 0.0026, 0.2075], ["O", "1a", 0.7445, 0.2663, 0.0133], ["O", "1a", 0.7518, 0.4947, 0.7401], ["O", "1a", 0.9931, 0.2614, 0.7743]], "relaxed_in": "r²SCAN+U (U = 1 eV on Pu)", "starting_structure": "a calculated one from the Alexandria database"}, "ground_state": {"method": "r²SCAN+U", "program": "dft", "energy_above_hull_meV_per_atom": 8}, "notes_on_the_results": {"notes": ["By their coarse meshes of k-points, the list's energies can be several meV off.", "The crystal's relaxation began in space group Im-3m with 20 atoms in the primitive cell, and didn't keep that symmetry.", "The pairs that O bridges at over 140° are Pu–O–Pu at 4.24 Å (169 to 170°) and 4.27 Å (179°).", "This is the lowest state found from nine collinear starts. The list's distances and energies, per Pu, are from rougher runs with fewer k-points, on the structure to which parallel spins first relaxed. With the two compared states relaxed and with the full k-points, the best other state (spins opposed in all of the pairs at 4.23 Å, none at 4.25 Å and 2/3 at 5.99 Å) lies 0.7 meV per Pu higher. The list leaves out further states, from +4.3 up.", "Parallel spins gain 14.6 meV per Pu by a distortion that changes the crystal's symmetry, to which an opposed order led, and the comparison allows for that. Much of that gain may come from another filling of the f orbitals, and not from the atoms' moves.", "The electrons with a U may settle in several states, and this is the lowest that a search found in this cell. The orbitals with a U have less symmetry than the starting structure, and the atoms were free to follow."]}}